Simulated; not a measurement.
{"formula": "C8H6FKO3", "space_group": "P2_1/c", "property": "electric field gradients and quadrupole couplings", "method": {"name": "r²SCAN+rVV10", "program": "dft", "known_error": "In our tests on 74 crystals, 83 quadrupole couplings of various elements lay typically 10% from the measured ones, and within 25% four times in five, though small ones can be far off."}, "notes": ["The gradients are for atoms at rest. Vzz is the tensor's principal value of largest size. A coupling is the size of eQVzz/h, for the isotope's tabulated quadrupole moment Q (Stone, IAEA, INDC(NDS)-0833, 2021). A site's number counts its element's sites in the structure's order.", "Our tests had no ²H. Where water or a CH₃, NH₃ or NH₄ group turns, a measured coupling is an average, and can be far smaller.", "The remaining notes are on the crystal's structure and ground state.", "The gap in r²SCAN+rVV10 is typically 20 to 30% too narrow, by our tests."], "caution": "Some of these results are doubtful; see the notes after them.", "structure": {"cell": {"a": 17.627, "b": 6.784, "c": 6.664, "beta": 92.54}, "sites": [["K", "4e", 0.0643, 0.0147, 0.2422], ["H", "4e", 0.1973, 0.7382, 0.1444], ["H", "4e", 0.2337, 0.5312, 0.2802], ["H", "4e", 0.2491, 0.1839, 0.1575], ["H", "4e", 0.3262, 0.6894, 0.1466], ["H", "4e", 0.3802, 0.1796, 0.0261], ["H", "4e", 0.4544, 0.6957, 0.0107], ["C", "4e", 0.1132, 0.5271, 0.2276], ["C", "4e", 0.1925, 0.5784, 0.1612], ["C", "4e", 0.2796, 0.0008, 0.4114], ["C", "4e", 0.2946, 0.1027, 0.2352], ["C", "4e", 0.3367, 0.6078, 0.0114], ["C", "4e", 0.3672, 0.101, 0.1619], ["C", "4e", 0.4092, 0.6112, 0.937], ["C", "4e", 0.4233, -0.0052, 0.2662], ["O", "4e", 0.0768, 0.1081, 0.6387], ["O", "4e", 0.091, 0.6281, 0.3725], ["O", "4e", 0.2074, 0.0173, 0.4768], ["F", "4e", 0.4943, -0.0086, 0.1972]], "relaxed_in": "r²SCAN+rVV10", "starting_structure": "a measured one from the Crystallography Open Database"}, "values": {"sites": {"K": {"Vzz_1e21_V_per_m2": 1.22, "asymmetry": 0.49, "Vzz_axis": "at 86° to its shortest bond (to O)", "isotope": "39K", "quadrupole_coupling_size_MHz": 1.78, "highest_NQR_line_MHz": 0.925}, "H1": {"Vzz_1e21_V_per_m2": 2.68, "asymmetry": 0.09, "isotope": "2H", "quadrupole_coupling_size_MHz": 0.185, "highest_NQR_line_MHz": 0.143}, "H2": {"Vzz_1e21_V_per_m2": 2.6, "asymmetry": 0.08, "isotope": "2H", "quadrupole_coupling_size_MHz": 0.18, "highest_NQR_line_MHz": 0.138}, "H3": {"Vzz_1e21_V_per_m2": 2.83, "asymmetry": 0.07, "isotope": "2H", "quadrupole_coupling_size_MHz": 0.196, "highest_NQR_line_MHz": 0.15}, "H4": {"Vzz_1e21_V_per_m2": 2.9, "asymmetry": 0.09, "isotope": "2H", "quadrupole_coupling_size_MHz": 0.2, "highest_NQR_line_MHz": 0.155}, "H5": {"Vzz_1e21_V_per_m2": 2.86, "asymmetry": 0.06, "isotope": "2H", "quadrupole_coupling_size_MHz": 0.198, "highest_NQR_line_MHz": 0.151}, "H6": {"Vzz_1e21_V_per_m2": 2.89, "asymmetry": 0.07, "isotope": "2H", "quadrupole_coupling_size_MHz": 0.2, "highest_NQR_line_MHz": 0.153}, "C1": {"Vzz_1e21_V_per_m2": 3.85, "asymmetry": 0.12}, "C2": {"Vzz_1e21_V_per_m2": 4.33, "asymmetry": 0.03}, "C3": {"Vzz_1e21_V_per_m2": -3.39, "asymmetry": 0.33}, "C4": {"Vzz_1e21_V_per_m2": 2.05, "asymmetry": 0.16}, "C5": {"Vzz_1e21_V_per_m2": 2.13, "asymmetry": 0.22}, "C6": {"Vzz_1e21_V_per_m2": 2.51, "asymmetry": 0.11}, "C7": {"Vzz_1e21_V_per_m2": 2.57, "asymmetry": 0.08}, "C8": {"Vzz_1e21_V_per_m2": 4.23, "asymmetry": 0.95}, "O1": {"Vzz_1e21_V_per_m2": -13.4, "asymmetry": 0.42, "isotope": "17O", "quadrupole_coupling_size_MHz": 8.29, "highest_NQR_line_MHz": 2.41}, "O2": {"Vzz_1e21_V_per_m2": -12.7, "asymmetry": 0.53, "isotope": "17O", "quadrupole_coupling_size_MHz": 7.87, "highest_NQR_line_MHz": 2.25}, "O3": {"Vzz_1e21_V_per_m2": 17.2, "asymmetry": 0.78, "isotope": "17O", "quadrupole_coupling_size_MHz": 10.7, "highest_NQR_line_MHz": 2.93}, "F": {"Vzz_1e21_V_per_m2": 27.7, "asymmetry": 0.17}}}, "ground_state": {"method": "r²SCAN+rVV10", "program": "dft", "energy_above_hull_meV_per_atom": 255, "magnetic_order": "none"}, "notes_on_the_results": {"notes": ["Where the asymmetry is near 1, Vzz's sign and axis say little.", "The remaining notes are on the crystal's structure and ground state.", "Its volume ends 5% smaller than in the measured structure from which it began. The calculation leaves out thermal and zero-point expansion."]}, "run_times": {"this_property": ["r²SCAN+rVV10 single point with electric field gradients (76 atoms, 60 k-points): 25 s on 16 vCPUs (AMD EPYC)."]}}